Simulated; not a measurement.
{"capacitor": "A film of tetragonal (P4mm) BaTiO₃ (001), 21 cation planes thick, ending in BaO, at the polar bulk's lattice, between Pt(001) electrodes", "model": "It's a periodic stack at 0 K, which starts as one domain with abrupt, coherent interfaces, though the search may move their outermost anions. One slab of the electrode joins the film's top to the next image's bottom, which shorts the capacitor. The cell's area is 15.7 Å², each plane has 1 of the film's cations, and the electrodes are strained onto it. All but three planes at each face of the film move sideways as one, so in its middle the octahedra can't tilt, nor the film polarise in its plane. Each electrode is centred on the fourfold axis of a simple perovskite's cell, and the stack is held to whatever symmetry it has.", "method": "Plane-wave PAW DFT in VASP 6.6.1 at 520 eV, with 6 irreducible k-points, Gaussian smearing of 0.15 eV and no spin. For each face the learned potential PET-MAD proposed structures, from the registries that keep a simple perovskite's fourfold axis, at one orientation of the electrode. Where it found several low ones, they were ranked by three DFT steps each, in a film of 9 cation planes whose middle was held as in the bulk. The whole stack's atoms and its third cell vector were then relaxed in r²SCAN+rVV10, with PET-MAD proposing the steps. Every other method is a single point on that structure. A barrier is the distance from the Fermi level to the film's band edge, extrapolated to its outermost cations along the straight line of the electrostatic potential at its middle's atoms, whose slope is the field. In a polar (001) fluorite that line is fitted with a tail from each face, which falls to 31% a plane, so its field is the one that the middle would have without the faces' distortions. r²SCAN+rVV10's edges are those of a crystal that repeats the film's middle, on a Γ-centred mesh and without spin–orbit coupling. Each other method's edges are those, moved by its difference from r²SCAN+rVV10 in the bulk. r²SCAN+rVV10, PBEsol, LDA and RPBE, whose gaps are too small, are each self-consistent in the whole stack, as is TASK, whose gap is wider. The values with HSE06's edges keep r²SCAN+rVV10's potential and Fermi level in the stack. The polarisation is the Berry phase of the crystal that repeats the middle, and the displacement field adds the electrons' response to the film's field, by PBEsol's optical permittivity. A layer's offset is null where it lacks a fifth or more of the bulk's anions. A contact is a pair within 1.2 times the sum of its covalent radii, and isn't a bond where anions lie between two metals.", "known_errors": "These ideal interfaces miss our marks against measured ones, which are rough, oxidised and full of defects. Our 52 barriers with HSE06's edges are a mean of 0.6 eV (28%) off, counting three that we couldn't calculate as wholly wrong, and their changes between electrodes 0.47 eV (94%), with 71% of signs right. In GaN the Fermi level always came out too near the valence band, by up to 1.2 eV. In our own tests, HSE06 in the whole stack differed from its edges alone by a mean of 0.15 eV, and by up to 0.7 (25%). An electrode twice as thick moved two stacks' barriers by up to 0.07 eV (3%), and Quantum ESPRESSO matched VASP's PBEsol barriers to a mean of 0.01 eV (under 1%). The barriers' changes on switching also miss our mark. Eight are a mean of 0.7 eV (130%) from measured ones, which is worse than guessing no change. SrRuO₃'s screening length on BaTiO₃ is 2.1 and 3.4 times two measured ones. An electrode twice as thick moved two stacks' changes by 0.05 eV (14 and 10%). Faces of nearly the same energy can have very different barriers, and the search can miss a lower one. Between HfO₂, Hf₀.₅Zr₀.₅O₂ and ZrO₂ on one electrode, beyond the usual shift between those films, 30% of the barriers differed by over 0.25 eV (14% of their mean), and the worst by 2.5 eV, which can reverse the change on switching. So such a difference may come from the face that was found, and not from the film or electrode.", "numerical_checks": "The relaxation took 7 DFT points, and left a largest force of 0.016 eV/Å. A single point with spin ended with no moment over 0.05 µB. A finer k-mesh moves PBEsol's barriers by up to 0.040 eV (2.2% of its gap), and the voltage across the film from 0.407 to 0.446 V (by 10%).", "the_film's_bulk": {"lattice": "stress-free", "atoms_in_its_cell": 5, "that_cell's_r²SCAN+rVV10_edges_A": [3.965, 3.965, 4.061], "angles_deg": [90.0, 90.0, 90.0], "gaps_eV": {"r²SCAN+rVV10": 2.23, "PBEsol": 1.83, "LDA": 1.78, "RPBE": 1.91, "TASK": 2.62, "HSE06": 3.33}, "the_polar_phase's_r²SCAN+rVV10_polarisation_across_the_film_uC_per_cm2": 34.4, "its_PBEsol_optical_permittivity": 5.65}, "the_electrodes": {"crystal": "fcc Pt", "face": "Pt(001)", "r²SCAN+rVV10_bulk_a_b_c_A": [3.935, 3.935, 3.935], "principal_strains_to_fit_the_film_percent": [0.8, 0.8], "atomic_planes": 5, "atoms_in_its_first_plane": {"Pt": 2}}, "on_switching": {"about": "The downward state is the upward one inverted. Each electrode keeps one registry in both polarities, but its bonding can change. The effective screening length is ε₀ times the barrier's change over the displacement field's, and is negative where that bonding outweighs the imperfect screening.", "either_electrode": {"electron_barrier_with_the_polarisation_pointing_away_less_towards_it_eV": {"r²SCAN+rVV10": -0.46, "PBEsol": -0.41, "LDA": -0.36, "RPBE": -0.4, "TASK": -0.52, "the_methods_agree_in_sign": "yes", "PBEsol_on_a_finer_k-mesh": -0.45}, "r²SCAN+rVV10_effective_screening_length_A": -0.053}}, "polarised_upwards": {"outcome": "It stays polar, with 110% of the bulk's polarisation across its middle.", "between_the_outermost_cation_planes_A": 40.7, "barriers_at_the_bottom_and_top_eV": {"HSE06's edges on r²SCAN+rVV10's line-up": {"for_electrons": [1.0, 1.46], "for_holes": [2.34, 1.88]}, "r²SCAN+rVV10": {"for_electrons": [0.61, 1.07], "for_holes": [1.62, 1.17]}, "PBEsol": {"for_electrons": [0.48, 0.88], "for_holes": [1.35, 0.95]}, "LDA": {"for_electrons": [0.43, 0.79], "for_holes": [1.35, 0.99]}, "RPBE": {"for_electrons": [0.51, 0.92], "for_holes": [1.4, 1.0]}, "TASK": {"for_electrons": [0.77, 1.29], "for_holes": [1.86, 1.34]}, "PBEsol_on_a_finer_k-mesh": {"for_electrons": [0.48, 0.92], "for_holes": [1.35, 0.91]}}, "upward_field_in_the_film_MV_per_cm": {"r²SCAN+rVV10": 1.1, "PBEsol": 1.0, "LDA": 0.9, "RPBE": 1.0, "TASK": 1.3}, "r²SCAN+rVV10_in_the_middle": {"upward_polarisation_of_its_structure_at_no_field_uC_per_cm2": 37.8, "upward_displacement_field_uC_per_cm2": 38.4, "strain_across_the_film_percent": 0.4}, "r²SCAN+rVV10_cation_planes_from_the_bottom": {"height_A": [0.0, 2.0, 3.99, 6.09, 8.06, 10.17, 12.14, 14.25, 16.22, 18.33, 20.3, 22.4, 24.38, 26.48, 28.45, 30.56, 32.53, 34.63, 36.61, 38.73, 40.7], "cations'_offset_above_their_layer's_anions_A": [0.35, 0.13, 0.16, 0.16, 0.15, 0.16, 0.15, 0.16, 0.15, 0.16, 0.15, 0.16, 0.15, 0.16, 0.15, 0.16, 0.15, 0.15, 0.15, 0.15, 0.17], "that_offset_in_the_bulk_A": [0.13, 0.14, 0.13, 0.14, 0.13, 0.14, 0.13, 0.14, 0.13, 0.14, 0.13, 0.14, 0.13, 0.14, 0.13, 0.14, 0.13, 0.14, 0.13, 0.14, 0.13], "states_at_the_Fermi_level_per_eV_and_cation": [0.013, 0.024, 0.00031, 0.0017, 1.2e-05, 0.00012, 8.1e-07, 8.5e-06, 5.5e-08, 6.3e-07, 4.2e-09, 2e-07, 2.6e-09, 1.8e-06, 4e-08, 2.5e-05, 1.5e-06, 0.0004, 0.00013, 0.0068, 0.019], "cations'_mean_Bader_charge_e": [1.5, 2.27, 1.57, 2.28, 1.56, 2.28, 1.56, 2.28, 1.56, 2.28, 1.56, 2.28, 1.56, 2.28, 1.56, 2.28, 1.56, 2.28, 1.57, 2.27, 1.54]}, "r²SCAN+rVV10_interfaces": {"bottom": {"outermost_cations_to_the_electrode's_first_plane_A": 2.67, "that_plane's_buckling_A": 0.45, "outermost_non-metals'_heights_beyond_those_cations_A": {"O": [0.35]}, "contacts_from_the_film_to_the_electrode": [{"pair": "O–Pt", "per_nm2": 6.4, "shortest_and_mean_A": [2.09, 2.09]}, {"pair": "Ba–Pt", "per_nm2": 31.8, "shortest_and_mean_A": [2.89, 3.55]}], "Bader_charge_of_the_electrode's_nearer_half_e_per_nm2": -0.02, "outermost_non-metals'_mean_Bader_charges_e": {"O": -1.18}, "search": "PET-MAD relaxed 4 structures, and DFT tried 2. In J/m² over the chosen one, as the mean of both polarities, they had 0.00, 0.37 in r²SCAN+rVV10, roughly, and 0.00, 0.12 on PET-MAD."}, "top": {"outermost_cations_to_the_electrode's_first_plane_A": 3.12, "that_plane's_buckling_A": 0.04, "outermost_non-metals'_heights_beyond_those_cations_A": {"O": [-0.17]}, "contacts_from_the_film_to_the_electrode": [{"pair": "Ba–Pt", "per_nm2": 31.8, "shortest_and_mean_A": [3.14, 3.97]}], "Bader_charge_of_the_electrode's_nearer_half_e_per_nm2": -1.75, "outermost_non-metals'_mean_Bader_charges_e": {"O": -1.23}, "search": "PET-MAD relaxed 4 structures, and DFT tried 2. In J/m² over the chosen one, as the mean of both polarities, they had 0.00, 0.37 in r²SCAN+rVV10, roughly, and 0.00, 0.12 on PET-MAD."}}, "r²SCAN+rVV10_structure": {"formula": "Ba11O31Ti10Pt10", "cell_A": [[3.965, 0.0, 0.0], [0.0, 3.965, 0.0], [0.0, 0.0, 54.26]], "atoms_x_y_z_A": "Pt 1.98 0.00 -4.66; Pt 0.00 1.98 -4.66; Pt 0.00 0.00 -2.89; Pt 1.98 1.98 -2.44; O 1.98 1.98 -0.35; Ba 0.00 0.00 0.00; O 1.98 0.00 1.87; O 0.00 1.98 1.87; Ti 1.98 1.98 2.00; O 1.98 1.98 3.82; Ba 0.00 0.00 3.99; O 1.98 3.97 5.93; O 0.00 1.98 5.93; Ti 1.98 1.98 6.09; O 1.98 1.98 7.91; Ba 0.00 0.00 8.06; O 1.98 0.00 10.01; O 0.00 1.98 10.01; Ti 1.98 1.98 10.17; O 1.98 1.98 11.99; Ba 0.00 0.00 12.14; O 1.98 3.97 14.09; O 0.00 1.98 14.09; Ti 1.98 1.98 14.25; O 1.98 1.98 16.07; Ba 0.00 0.00 16.22; O 1.98 0.00 18.17; O 0.00 1.98 18.17; Ti 1.98 1.98 18.33; O 1.98 1.98 20.15; Ba 0.00 0.00 20.30; O 1.98 0.00 22.25; O 0.00 1.98 22.25; Ti 1.98 1.98 22.40; O 1.98 1.98 24.23; Ba 0.00 0.00 24.38; O 1.98 0.00 26.33; O 0.00 1.98 26.33; Ti 1.98 1.98 26.48; O 1.98 1.98 28.31; Ba 0.00 0.00 28.45; O 1.98 0.00 30.40; O 0.00 1.98 30.40; Ti 1.98 1.98 30.56; O 1.98 1.98 32.38; Ba 0.00 0.00 32.53; O 1.98 0.00 34.48; O 0.00 1.98 34.48; Ti 1.98 1.98 34.63; O 1.98 1.98 36.45; Ba 0.00 0.00 36.61; O 1.98 0.00 38.58; O 0.00 1.98 38.58; Ti 1.98 1.98 38.73; O 1.98 1.98 40.52; Ba 0.00 0.00 40.70; Pt 1.98 1.98 43.80; Pt 0.00 0.00 43.84; Pt 1.98 0.00 45.73; Pt 0.00 1.98 45.73; Pt 1.98 1.98 47.65; Pt 0.00 0.00 47.68"}}, "run_times": ["r²SCAN+rVV10 relaxation of the film's bulk crystal in VASP (5 atoms): 494 s on 32 vCPUs (AMD EPYC).", "r²SCAN+rVV10, PBEsol, LDA, RPBE, TASK band edges of the film's bulk crystal in VASP (5 atoms): 51 s on 32 vCPUs (AMD EPYC).", "HSE06 band edges of the film's bulk crystal in VASP (5 atoms): 881 s on 32 vCPUs (AMD EPYC).", "r²SCAN+rVV10 Berry phases and PBEsol optical permittivity of the film's bulk crystal in VASP (5 atoms): 1,003 s on 32 vCPUs (AMD EPYC).", "r²SCAN+rVV10 relaxation of an electrode's bulk crystal in VASP (4 atoms): 309 s on 16 vCPUs (AMD EPYC).", "search for an interface's structure with the learned potential PET-MAD, 2 runs (27 atoms): 28 to 29 s each on 8 vCPUs (AMD EPYC).", "first relaxation of a capacitor with the learned potential PET-MAD, 3 runs (32 to 62 atoms): 14 to 55 s each on 8 vCPUs (AMD EPYC).", "r²SCAN+rVV10 relaxation of a capacitor in VASP, with steps from PET-MAD, 3 runs (32 to 62 atoms): 360 to 2,214 s each on 32 vCPUs (AMD EPYC, Intel Xeon).", "r²SCAN+rVV10 single point of a capacitor in VASP, with Bader charges by critic2 (62 atoms): 388 s on 32 vCPUs (AMD EPYC).", "PBEsol, LDA, RPBE single points of a capacitor in VASP (62 atoms): 390 s on 32 vCPUs (AMD EPYC).", "PBEsol single point of a capacitor in VASP (62 atoms): 379 s on 32 vCPUs (AMD EPYC).", "r²SCAN+rVV10 single point of a capacitor with spin in VASP (62 atoms): 1,248 s on 32 vCPUs (Intel Xeon).", "TASK single point of a capacitor in VASP (62 atoms): 386 s on 32 vCPUs (AMD EPYC).", "r²SCAN+rVV10 band edges and Berry phase of a crystal that repeats the film's middle in VASP (5 atoms): 81 s on 32 vCPUs (Intel Xeon)."]}